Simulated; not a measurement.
{"formula": "CrZnAl2", "space_group": "P4/mmm", "property": "relaxed structure and formation energy", "method": {"name": "r²SCAN", "program": "dft", "known_error": "On magnetic metals in our tests, it missed measured formation enthalpies by 0.08 eV per atom and volumes by 2% on average. Its competing phases and elements may have used any of our builds. Put on one zero, their energies agreed within 0.13 meV per atom in nine of ten, but about one magnetic run in fifty ended in another state."}, "notes": ["A learned potential took the relaxation's first steps, and DFT finished it. No distortion of lower symmetry was looked for, except any that an order of spins or orbitals brings, so the crystal may be unstable against one.", "The hull is built from a list of measured and predicted phases of these elements, in the same method. Most of those were relaxed by a learned potential and then loosely by DFT, which in a few left the potential's cell as it was.", "In our tests the cohesive energies of 22 transition metals missed by 0.4 eV per atom on average, and a compound carries its elements' errors in proportion.", "The states at the Fermi level are averaged over about 0.1 eV.", "The formation energy is relative to antiferromagnetic bcc Cr, hcp Zn and fcc Al.", "Our list of phases has no other structure of this formula, so none was compared.", "r²SCAN puts the magnetic metals Cr, Fe and Co too low in energy beside many of their compounds, so one that has been made can seem unstable, most of all where that element is among its competing phases. In our tests, the formation energies of CoSb, Co₂P, Zr₂Co, HfCo₂, FeGe, FeSi and Cr₃Si lay about 0.1 to 0.2 eV per atom above measured ones, but those of Pt's alloys with Cr or Fe (CrPt₃, FePt, FePt₃ and Fe₃Pt) lay about as far below.", "r²SCAN can give a metal moments that are too large, or that the real one lacks, and can choose the wrong order."], "structure": {"cell": {"a": 3.906, "c": 3.788}, "sites": [["Cr", "1a", 0, 0, 0], ["Zn", "1c", 0.5, 0.5, 0], ["Al", "2e", 0, 0.5, 0.5]], "relaxed_in": "r²SCAN", "before_relaxation": {"source": "a calculated one from the Alexandria database", "space_group": "P4/mmm", "cell": {"a": 3.911, "c": 3.763}, "sites": [["Cr", "1a", 0, 0, 0], ["Zn", "1c", 0.5, 0.5, 0], ["Al", "2e", 0, 0.5, 0.5]]}}, "values": {"formation_energy_eV_per_atom": -0.132, "energy_above_hull_meV_per_atom": 31, "cohesive_energy_eV_per_atom": 3.17, "band_gap_eV": 0.0, "states_at_fermi_level_per_eV_per_atom": 0.33, "unenhanced_sommerfeld_coefficient_mJ_per_K2_per_mol_of_atoms": 0.78, "density_g_per_cm3": 4.92, "volume_Å3_per_atom": 14.45, "magnetic_order": "ferromagnetic", "kind_of_order_is_decided_in_this_method": true, "net_moment_μB_per_formula_unit": 2.92, "dimensions_of_bonding": 3, "is_polar": false, "nearest_neighbours_Å": {"Cr–Al": 2.72, "Zn–Al": 2.72}, "neighbours": {"Cr": "8 Al at 2.72 Å and 4 Zn at 2.76 Å [cuboctahedron]", "Zn": "8 Al at 2.72 Å and 4 Cr at 2.76 Å [cuboctahedron]", "Al": "4 Cr at 2.72 Å, 4 Zn at 2.72 Å and 4 Al at 2.76 Å [cuboctahedron]"}, "shortest_distances_of_other_pairs_Å": {"Cr–Cr": 3.79, "Zn–Zn": 3.79}, "lowest_mixture_of_other_formulas": [{"formula": "CrAl3", "space_group": "I4/mmm", "share_of_atoms": 0.667, "formation_energy_eV_per_atom": -0.201, "structure_is_from": "the Materials Project"}, {"formula": "CrZn2", "space_group": "P6_3/mmc", "share_of_atoms": 0.25, "formation_energy_eV_per_atom": -0.114, "structure_is_by_analogy": true}, {"formula": "Zn", "share_of_atoms": 0.083}], "energy_above_that_mixture_meV_per_atom": 31}, "run_times": {"relaxation_and_ground_state": ["The learned potential PET-OMat, first guess at the structure, which DFT may not use (4 atoms): 7 s on 4 vCPUs (AMD EPYC).", "r²SCAN single point, 11 runs: from 5 s (4 atoms, 588 k-points, light settings) to 10 s (8 atoms, 320 k-points, spin-polarised, light settings) on 4 vCPUs (Intel Xeon), summing to 78 s.", "r²SCAN single point, 3 runs (spin-polarised): from 6 s (8 atoms, 800 k-points) to 19 s (16 atoms, 864 k-points) on 16 vCPUs, summing to 34 s.", "r²SCAN relaxation (4 atoms, 640 k-points, spin-polarised, 6 steps): 12 s on 4 vCPUs (Intel Xeon).", "r²SCAN relaxation, 5 runs (spin-polarised): from 6 s (8 atoms, 320 k-points, 5 steps) to 19 s (16 atoms, 160 k-points, 7 steps) on 16 vCPUs, summing to 45 s.", "r²SCAN single point with band energies (4 atoms, 3,456 k-points, bands at 333 k-points, spin-polarised): 10 s on 16 vCPUs (AMD EPYC).", "Together these used 30 vCPU-minutes."]}}